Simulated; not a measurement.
{"formula": "CuAlSeS", "space_group": "Cc", "property": "surface energy and band edges", "of": {"face": "(1 1 -1)", "terminations": ["Cu, with S at 0.46 Å beneath it as cut", "Se, with Al at 0.61 Å, Se at 1.21 Å and Al at 1.88 Å beneath it as cut"]}, "method": {"name": "r²SCAN on a slab, with HSE06 for the band edges that are marked so", "program": "dft", "known_error": "In our tests on ten faces, ionisation energies were on average 0.4 eV off in HSE06 and 0.8 in r²SCAN, and up to 1.1 and 1.7 too low (MgO), and seven faces' affinities 0.3 and 0.4 eV off on average, and up to 0.9 and 1.2; the surface energy is untested."}, "notes": ["The cut breaks 9.1 Cu–Se (2.44 Å) and 3.0 Al–S (2.28 Å) bonds per nm², for the two new faces together.", "The slab's two sides differ, so its energy and stress are their means, and any pair of numbers is in the order of the terminations.", "The slab is bare and stoichiometric. A learned potential (PET-OMat) chose its cut and starting positions, from which r²SCAN relaxed it, with its middle held. A reconstruction may have been missed.", "The remaining notes are on the crystal's structure and ground state.", "r²SCAN puts Cu's and Ag's filled d levels too high, so such a compound's gap is typically 0.6 to 1.1 eV too narrow, and can close."], "values": {"mean_surface_energy_J_per_m2": 0.53, "ionisation_energy_eV": [5.27, 5.58], "electron_affinity_eV": [3.39, 3.7], "ionisation_energy_hse06_eV": [5.96, 6.2], "electron_affinity_hse06_eV": [3.28, 3.52], "mean_tensile_surface_stress_averaged_over_directions_N_per_m": 0.0, "outer_atoms_move_out_from_slab_middle_A": [{"Cu": -0.83}, {"Se": -0.01}]}, "structure": {"cell": {"a": 7.699, "b": 7.698, "c": 6.584, "beta": 125.29}, "sites": [["Cu", "4a", 0, 0.1403, 0], ["Al", "4a", 0.0209, 0.3812, 0.5003], ["Se", "4a", 0.1401, 0.1245, 0.7501], ["S", "4a", 0.1361, 0.3801, 0.2506]], "relaxed_in": "r²SCAN", "starting_structure": "a calculated one from the Open Quantum Materials Database", "slab": {"atoms": 40, "thickness_A": 24.2, "surface_cell": {"a": 5.44, "b": 6.61, "gamma": 114.0}}}, "ground_state": {"method": "r²SCAN", "program": "dft", "energy_above_hull_meV_per_atom": 5, "magnetic_order": "none"}, "notes_on_the_results": {"notes": ["Another cut of this face gives 0.58 J/m², as the mean of its two sides."]}, "run_times": {"this_property": ["The learned potential PET-OMat, first guess at the structure, which DFT may not use (8 atoms): 7 s on 4 vCPUs (Intel Xeon).", "The learned potential PET-OMat, screening and relaxations of candidate slabs, 3 runs (at most 128 atoms): from 40 s (1 face) to 2.5 min (14 faces) on 16 vCPUs, summing to 4.0 min.", "r²SCAN single point, 14 runs (16 k-points, cell with vacuum): from 9 s (24 atoms) to 41 s (40 atoms) on 16 vCPUs, summing to 4.9 min.", "r²SCAN single point, 11 runs: from 11 s (24 atoms, 6 k-points, cell with vacuum) to 1.7 min (24 atoms, 16 k-points, cell with vacuum) on 4 vCPUs, summing to 5.3 min.", "r²SCAN relaxation in a fixed cell, 12 runs (9 k-points, cell with vacuum): from 11 s (24 atoms, 5 steps) to 47 s (40 atoms, 4 steps) on 16 vCPUs, summing to 4.0 min.", "r²SCAN single point with band energies, 6 runs (40 atoms, 16 k-points, cell with vacuum): from 32 s to 68 s (both of those: bands at 20 k-points) on 16 vCPUs, summing to 4.7 min.", "r²SCAN single point with band energies, 2 runs (8 atoms, bands at 1 k-point): 5 s (60 k-points) and 10 s (48 k-points) on 4 vCPUs.", "HSE06 single point with band energies (8 atoms, 60 k-points, bands at 1 k-point): 24 s on 16 vCPUs (AMD EPYC).", "HSE06 single point, 6 runs (24 atoms, cell with vacuum): from 18 s (4 k-points) to 61 s (6 k-points) on 16 vCPUs, summing to 3.6 min.", "Together these used 6.2 vCPU-hours.", "These runs were for 6 cuts of its faces together."]}}